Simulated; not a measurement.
{"material": "Os on GaN(10-10)", "family": "contacts to nitride semiconductors", "design": {"semiconductor": "GaN", "face": "(10-10)", "contact": "Os"}, "name": "Os on GaN(10-10)", "semiconductor": "GaN", "semiconductor_face": "(10-10)", "contact": "Os", "contact_structure": "hcp", "contact_space_group": "P6_3/mmc", "spin": "none, so any magnetic order is left out", "terminating_element": null, "segregated_element": null, "method": "Periodic cells of alternating semiconductor and contact, each with two interfaces and its own orientation of the contact, which takes the strain. The learned potential PET-MAD chose each cell's endings and arrangement. Our DFT code then relaxed all but the semiconductor's middle in r²SCAN (PAW, 480 eV). A barrier joins r²SCAN's Fermi level to the bulk's HSE06 band edges through the electrostatic potential in that middle, with spin–orbit coupling in the valence edge. It and the interface energy are means of the cell's two interfaces. The interface energy is against the bulk semiconductor and the strained contact, whose strain energy is the learned potential's, at the chemical potentials given, which are in the middle of any range that is left free, and against the pure element for any added atoms. That with no reservoir has each cell at the potentials that favour it least, of those that the two crystals allow. A relaxation has settled once its forces are under 0.12 eV/Å and the next step promises under 0.03 eV, or once they are under 0.35 eV/Å and two steps have gained under 0.03 eV.", "check_against_measurements": {"summary": "This method failed its comparison with measurements on such contacts. Against published electron barriers of 13 contacts on GaN and AlN, it was 1.16 eV off (root mean square), though studies of n-type and p-type layers differ by more than that among themselves. Within one study, the difference between two contacts was 1.00 eV off, which is worse than the 0.42 eV of predicting none. AlGaN₂, BN, most compounds and interface energies are unchecked. That comparison came before the search was made to favour stoichiometric faces, and a rerun of most of its cases was still worse than predicting none. The calculated gaps of GaN and AlN are 3.15 and 5.61 eV, against a measured 3.43 (Liu et al., MRS Proceedings) and 6.02 (Physical Review B 82, 075208, 2010). So these values are this method's, and aren't known to be a real contact's.", "properties": {}}, "notes": ["every interface is clean and at 0 K; the search lets the outer 3 to 4 Å of each crystal mix, which for a reactive metal can take up most or all of the contact, as that may be only 11 Å thick", "the search is short and can miss the lowest arrangement, and the barriers have no image lowering or band bending", "the k-mesh is shifted to leave out the zone's centre, so states at a band's very edge aren't sampled; a negative barrier means that the Fermi level lies in the band, and its size is rough", "VASP supplied the band edges' small steps from the k-mesh to the true extrema, and the spin–orbit shift", "in choosing the cells, any more or less N than a stoichiometric face has was priced at whichever end of the semiconductor's range of chemical potentials favours it least"], "electron_barrier_eV": 1.42, "hole_barrier_eV": 1.74, "hse06_band_gap_eV": 3.15, "interface_energy_J_per_m2": 3.23, "interface_energy_with_no_reservoir_J_per_m2": 3.23, "values_are": "means over the cells", "cells_without_a_result": 0, "barrier_standard_error_eV": 0.19, "barrier_standard_error_is": "from the 0.27 eV by which such a contact's cells usually scatter", "chemical_potentials_against_the_elements_eV": {"Ga": -0.65, "N": -0.65, "Os": 0.0}, "cells": [{"contact_face": "(10-10)", "contact_strains_percent": [6.8, -1.6], "area_angstrom2": 49.7, "formula": "Ga48N48Os48", "electron_barrier_eV": 1.38, "hole_barrier_eV": 1.77, "interface_energy_J_per_m2": 3.14, "k_mesh": [6, 4, 1], "largest_force_eV_per_angstrom": 0.088, "relaxation_settled": true, "thickest_mixed_layer_angstrom": 0.0, "contact_atoms": 48, "contact_atoms_over_3.6_angstrom_from_the_semiconductors": 32, "structure_from_the_learned_potential": {"lattice_angstrom": [[0.0, 5.194, 0.0], [-9.565, 0.0, 0.0], [2.793, -1.927, 36.523]], "species": ["Os", "Os", "Os", "Os", "Os", "Os", "Os", "Os", "Os", "Os", "Os", "Os", "Os", "Os", "Os", "Os", "Ga", "Ga", "N", "N", "N", "Ga", "Ga", "N", "N", "Ga", "Ga", "N", "N", "Ga", "Ga", "N", "Ga", "N", "N", "N", "Ga", "Ga", "N", "Ga", "Ga", "N", "Ga", "N", "Ga", "N", "Ga", "N", "Ga", "N", "Ga", "N", "Ga", "N", "Ga", "N", "Ga", "N", "Ga", "N", "Ga", "N", "Ga", "N", "Ga", "N", "Ga", "N", "Ga", "N", "Ga", "N", "Ga", "N", "Ga", "N", "Ga", "N", "Ga", "N", "Ga", "N", "Ga", "N", "Ga", "N", "Ga", "N", "Ga", "N", "Ga", "Ga", "N", "N", "N", "Ga", "N", "Ga", "Ga", "N", "N", "Ga", "Ga", "N", "N", "Ga", "Ga", "N", "N", "N", "Ga", "Ga", "Os", "Os", "Os", "Os", "Os", "Os", "Os", "Os", "Os", "Os", "Os", "Os", "Os", "Os", "Os", "Os", "Os", "Os", "Os", "Os", "Os", "Os", "Os", "Os", "Os", "Os", "Os", "Os", "Os", "Os", "Os", "Os"], "cartesian_positions_angstrom": [[-8.381, 3.729, -15.132], [-1.229, 2.422, -15.132], [-5.999, 5.027, -15.113], [-3.618, 1.128, -15.115], [-1.238, 5.019, -14.383], [-8.392, 1.144, -14.371], [-3.632, 3.737, -14.311], [-6.024, 2.455, -14.287], [-0.04, 3.094, -12.873], [-7.2, 4.505, -12.828], [-2.422, 1.694, -12.828], [-4.833, 0.466, -12.758], [-0.054, 0.538, -12.185], [-2.268, 4.202, -12.089], [-7.381, 1.989, -12.03], [-4.676, 2.897, -12.006], [-4.764, 0.079, -10.192], [-7.913, 5.118, -10.192], [-7.886, 3.116, -10.196], [-1.664, 3.356, -10.09], [-4.797, 3.279, -10.044], [-1.623, 0.1, -9.936], [-9.561, 2.616, -9.329], [-9.514, 0.653, -9.199], [-6.364, 0.586, -9.186], [-3.187, 2.644, -9.168], [-6.371, 2.536, -9.164], [-3.237, 0.711, -9.124], [-9.561, 3.227, -7.428], [-6.37, 5.165, -7.343], [-9.55, 5.181, -7.346], [-6.377, 3.214, -7.345], [-3.208, 5.206, -7.308], [-3.196, 3.256, -7.326], [-1.583, 0.644, -6.444], [-7.967, 0.629, -6.439], [-1.579, 2.604, -6.455], [-7.986, 2.586, -6.452], [-4.798, 0.64, -6.414], [-4.785, 2.592, -6.416], [-4.785, -0.002, -4.581], [-4.784, 3.24, -4.589], [-1.591, 0.002, -4.596], [-1.59, 3.238, -4.611], [-7.97, -0.003, -4.594], [-7.975, 3.234, -4.612], [-6.377, 2.599, -3.682], [-6.377, 0.642, -3.682], [-3.188, 2.599, -3.682], [-3.188, 0.642, -3.682], [0.0, 2.599, -3.682], [0.0, 0.642, -3.682], [-3.188, 0.002, -1.841], [-3.188, 3.239, -1.841], [0.0, 0.002, -1.841], [0.0, 3.239, -1.841], [-6.377, 0.002, -1.841], [-6.377, 3.239, -1.841], [-4.783, 2.599, -0.92], [-4.783, 0.642, -0.92], [-1.594, 2.599, -0.92], [-1.594, 0.642, -0.92], [-7.971, 2.599, -0.92], [-7.971, 0.642, -0.92], [-1.594, 0.002, 0.92], [-1.594, 3.239, 0.92], [-7.971, 0.002, 0.92], [-7.971, 3.239, 0.92], [-4.783, 0.002, 0.92], [-4.783, 3.239, 0.92], [-3.188, 2.599, 1.841], [-3.188, 0.642, 1.841], [0.0, 2.599, 1.841], [0.0, 0.642, 1.841], [-6.377, 2.599, 1.841], [-6.377, 0.642, 1.841], [0.0, 0.002, 3.682], [0.0, 3.239, 3.682], [-6.377, 0.002, 3.682], [-6.377, 3.239, 3.682], [-3.188, 0.002, 3.682], [-3.188, 3.239, 3.682], [-1.593, 2.597, 4.594], [-1.598, 0.639, 4.612], [-7.974, 2.597, 4.581], [-7.972, 0.645, 4.588], [-4.779, 2.602, 4.597], [-4.778, 0.644, 4.61], [-7.973, 5.197, 6.416], [-7.986, 3.245, 6.413], [-1.608, 5.19, 6.452], [-4.767, 5.209, 6.454], [-1.589, 3.234, 6.439], [-4.77, 3.249, 6.444], [-6.384, 0.669, 7.324], [-6.395, 2.619, 7.308], [-9.565, 0.626, 7.344], [-3.172, 2.595, 7.348], [-9.557, 2.578, 7.343], [-3.184, 0.64, 7.429], [-6.424, 3.324, 9.123], [-9.557, 5.146, 9.162], [-6.373, 5.257, 9.167], [-9.549, 3.196, 9.185], [-3.135, 3.264, 9.203], [-3.185, 5.227, 9.329], [-4.812, 2.712, 9.936], [-7.984, 0.696, 10.042], [-4.851, 0.775, 10.091], [-1.509, 0.534, 10.192], [-1.532, 2.534, 10.19], [-7.948, 2.69, 10.193], [-7.861, 0.316, 12.008], [-1.004, 4.61, 12.029], [-5.455, 1.62, 12.091], [-3.24, 3.153, 12.184], [-8.014, 3.076, 12.757], [-0.816, 1.927, 12.828], [-5.607, 4.308, 12.83], [-3.224, 0.516, 12.871], [-9.211, 5.071, 14.285], [-6.819, 1.158, 14.313], [-2.012, 3.758, 14.368], [-4.422, 2.441, 14.383], [-6.803, 3.743, 15.115], [-9.183, 2.447, 15.114], [-4.414, 5.04, 15.132], [-2.001, 1.152, 15.129], [-0.814, 4.403, 16.702], [-8.0, 0.503, 16.688], [-3.21, 3.105, 16.713], [-5.611, 1.8, 16.709], [-3.212, 0.509, 17.486], [-0.822, 1.804, 17.486], [-5.614, 4.402, 17.482], [-8.002, 3.103, 17.484], [-2.019, 3.756, 19.038], [-9.2, 5.049, 19.041], [-4.408, 2.456, 19.035], [-6.806, 1.154, 19.035], [-4.402, 5.054, 19.817], [-2.021, 1.156, 19.834], [-6.8, 3.752, 19.808], [-9.199, 2.447, 19.816]]}, "structure_relaxed_in_r2scan": {"lattice_angstrom": [[0.0, 5.194, 0.0], [-9.565, 0.0, 0.0], [2.797, -1.938, 36.5]], "species": ["Os", "Os", "Os", "Os", "Os", "Os", "Os", "Os", "Os", "Os", "Os", "Os", "Os", "Os", "Os", "Os", "Ga", "Ga", "N", "N", "N", "Ga", "Ga", "N", "N", "Ga", "Ga", "N", "N", "Ga", "Ga", "N", "Ga", "N", "N", "N", "Ga", "Ga", "N", "Ga", "Ga", "N", "Ga", "N", "Ga", "N", "Ga", "N", "Ga", "N", "Ga", "N", "Ga", "N", "Ga", "N", "Ga", "N", "Ga", "N", "Ga", "N", "Ga", "N", "Ga", "N", "Ga", "N", "Ga", "N", "Ga", "N", "Ga", "N", "Ga", "N", "Ga", "N", "Ga", "N", "Ga", "N", "Ga", "N", "Ga", "N", "Ga", "N", "Ga", "N", "Ga", "Ga", "N", "N", "N", "Ga", "N", "Ga", "Ga", "N", "N", "Ga", "Ga", "N", "N", "Ga", "Ga", "N", "N", "N", "Ga", "Ga", "Os", "Os", "Os", "Os", "Os", "Os", "Os", "Os", "Os", "Os", "Os", "Os", "Os", "Os", "Os", "Os", "Os", "Os", "Os", "Os", "Os", "Os", "Os", "Os", "Os", "Os", "Os", "Os", "Os", "Os", "Os", "Os"], "cartesian_positions_angstrom": [[-8.382, 3.718, -15.103], [-1.208, 2.402, -15.116], [-5.977, 4.998, -15.097], [-3.596, 1.1, -15.098], [-1.296, 5.061, -14.369], [-8.445, 1.189, -14.36], [-3.687, 3.763, -14.286], [-6.101, 2.509, -14.282], [-0.066, 3.095, -12.853], [-7.234, 4.522, -12.848], [-2.45, 1.725, -12.826], [-4.89, 0.518, -12.764], [-0.054, 0.494, -12.178], [-2.272, 4.221, -12.104], [-7.418, 1.976, -12.03], [-4.703, 2.906, -12.024], [-4.753, 0.07, -10.2], [-7.898, 5.138, -10.207], [-7.888, 3.124, -10.191], [-1.657, 3.372, -10.084], [-4.793, 3.267, -10.055], [-1.612, 0.121, -9.957], [-9.557, 2.635, -9.326], [-9.505, 0.671, -9.192], [-6.349, 0.595, -9.176], [-3.182, 2.65, -9.172], [-6.368, 2.545, -9.169], [-3.229, 0.715, -9.119], [-9.558, 3.235, -7.419], [-6.364, 5.17, -7.349], [-9.547, 5.186, -7.352], [-6.373, 3.218, -7.341], [-3.204, 5.21, -7.314], [-3.194, 3.26, -7.322], [-1.579, 0.649, -6.441], [-7.963, 0.632, -6.437], [-1.578, 2.607, -6.456], [-7.981, 2.587, -6.455], [-4.793, 0.642, -6.407], [-4.783, 2.592, -6.418], [-4.785, -0.002, -4.583], [-4.784, 3.24, -4.586], [-1.591, 0.003, -4.6], [-1.589, 3.24, -4.607], [-7.97, -0.002, -4.598], [-7.974, 3.234, -4.609], [-6.377, 2.599, -3.682], [-6.377, 0.642, -3.682], [-3.188, 2.599, -3.682], [-3.188, 0.642, -3.682], [0.0, 2.599, -3.682], [0.0, 0.642, -3.682], [-3.188, 0.002, -1.841], [-3.188, 3.239, -1.841], [0.0, 0.002, -1.841], [0.0, 3.239, -1.841], [-6.377, 0.002, -1.841], [-6.377, 3.239, -1.841], [-4.783, 2.599, -0.92], [-4.783, 0.642, -0.92], [-1.594, 2.599, -0.92], [-1.594, 0.642, -0.92], [-7.971, 2.599, -0.92], [-7.971, 0.642, -0.92], [-1.594, 0.002, 0.92], [-1.594, 3.239, 0.92], [-7.971, 0.002, 0.92], [-7.971, 3.239, 0.92], [-4.783, 0.002, 0.92], [-4.783, 3.239, 0.92], [-3.188, 2.599, 1.841], [-3.188, 0.642, 1.841], [0.0, 2.599, 1.841], [0.0, 0.642, 1.841], [-6.377, 2.599, 1.841], [-6.377, 0.642, 1.841], [0.0, 0.002, 3.682], [0.0, 3.239, 3.682], [-6.377, 0.002, 3.682], [-6.377, 3.239, 3.682], [-3.188, 0.002, 3.682], [-3.188, 3.239, 3.682], [-1.594, 2.595, 4.598], [-1.597, 0.638, 4.609], [-7.973, 2.596, 4.583], [-7.972, 0.644, 4.585], [-4.779, 2.601, 4.6], [-4.778, 0.644, 4.606], [-7.971, 5.193, 6.419], [-7.98, 3.242, 6.406], [-1.604, 5.187, 6.456], [-4.766, 5.208, 6.457], [-1.586, 3.232, 6.437], [-4.767, 3.25, 6.44], [-6.382, 0.668, 7.321], [-6.392, 2.617, 7.314], [-9.561, 0.626, 7.341], [-3.17, 2.594, 7.353], [-9.551, 2.578, 7.349], [-3.18, 0.642, 7.42], [-6.416, 3.319, 9.119], [-9.554, 5.147, 9.169], [-6.368, 5.254, 9.172], [-9.535, 3.197, 9.176], [-3.125, 3.274, 9.193], [-3.178, 5.237, 9.326], [-4.798, 2.726, 9.957], [-7.979, 0.677, 10.054], [-4.844, 0.781, 10.085], [-1.509, 0.531, 10.192], [-1.519, 2.546, 10.208], [-7.939, 2.675, 10.2], [-7.895, 0.326, 12.025], [-1.03, 4.576, 12.028], [-5.455, 1.633, 12.103], [-3.24, 3.1, 12.18], [-8.081, 3.132, 12.764], [-0.855, 1.93, 12.847], [-5.637, 4.331, 12.822], [-3.249, 0.506, 12.853], [-9.285, 5.119, 14.284], [-6.872, 1.178, 14.284], [-2.055, 3.795, 14.36], [-4.483, 2.476, 14.368], [-6.78, 3.709, 15.093], [-9.163, 2.414, 15.099], [-4.387, 5.007, 15.113], [-1.998, 1.132, 15.104], [-0.797, 4.363, 16.7], [-7.969, 0.458, 16.676], [-3.184, 3.061, 16.714], [-5.579, 1.75, 16.7], [-3.273, 0.537, 17.495], [-0.879, 1.833, 17.49], [-5.672, 4.429, 17.484], [-8.06, 3.126, 17.484], [-2.076, 3.783, 19.015], [-9.255, 5.074, 19.016], [-4.466, 2.479, 19.011], [-6.864, 1.185, 19.004], [-4.378, 5.012, 19.805], [-1.986, 1.104, 19.823], [-6.774, 3.711, 19.783], [-9.17, 2.403, 19.802]]}}, {"contact_face": "(0001)", "contact_strains_percent": [0.9, -5.1], "area_angstrom2": 49.7, "formula": "Ga48N48Os64", "electron_barrier_eV": 1.45, "hole_barrier_eV": 1.7, "interface_energy_J_per_m2": 3.33, "k_mesh": [6, 4, 1], "largest_force_eV_per_angstrom": 0.078, "relaxation_settled": true, "thickest_mixed_layer_angstrom": 0.0, "contact_atoms": 64, "contact_atoms_over_3.6_angstrom_from_the_semiconductors": 48, "structure_from_the_learned_potential": {"lattice_angstrom": [[0.0, 5.194, 0.0], [-9.565, 0.0, 0.0], [4.701, 2.581, 40.045]], "species": ["Os", "Os", "Os", "Os", "Os", "Os", "Os", "Os", "Os", "Os", "Os", "Os", "Os", "Os", "Os", "Os", "N", "N", "N", "Ga", "Ga", "Ga", "Ga", "Ga", "Ga", "N", "N", "N", "N", "Ga", "N", "N", "Ga", "Ga", "Ga", "Ga", "N", "N", "N", "Ga", "Ga", "N", "Ga", "N", "Ga", "N", "Ga", "N", "Ga", "N", "Ga", "N", "Ga", "N", "Ga", "N", "Ga", "N", "Ga", "N", "Ga", "N", "Ga", "N", "Ga", "N", "Ga", "N", "Ga", "N", "Ga", "N", "Ga", "N", "Ga", "N", "Ga", "N", "Ga", "N", "Ga", "N", "Ga", "N", "Ga", "N", "Ga", "N", "Ga", "N", "N", "N", "Ga", "Ga", "Ga", "Ga", "N", "N", "Ga", "N", "N", "N", "N", "Ga", "Ga", "Ga", "Ga", "Ga", "Ga", "N", "N", "N", "Os", "Os", "Os", "Os", "Os", "Os", "Os", "Os", "Os", "Os", "Os", "Os", "Os", "Os", "Os", "Os", "Os", "Os", "Os", "Os", "Os", "Os", "Os", "Os", "Os", "Os", "Os", "Os", "Os", "Os", "Os", "Os", "Os", "Os", "Os", "Os", "Os", "Os", "Os", "Os", "Os", "Os", "Os", "Os", "Os", "Os", "Os", "Os"], "cartesian_positions_angstrom": [[-6.343, 1.447, -14.56], [-8.702, 0.126, -14.572], [-4.004, 0.113, -14.547], [-8.734, 2.717, -14.559], [-1.566, 1.444, -14.551], [-1.583, 4.031, -14.541], [-3.923, 2.727, -14.511], [-6.33, 4.002, -14.501], [-0.01, 4.034, -12.497], [-2.442, 0.178, -12.466], [-9.56, 1.387, -12.465], [-7.139, 0.174, -12.451], [-4.794, 1.388, -12.421], [-7.3, 2.758, -12.308], [-2.257, 2.764, -12.299], [-4.783, 3.916, -12.265], [-7.915, 3.202, -10.186], [-1.645, 3.185, -10.183], [-4.79, 3.352, -10.112], [-1.612, 5.164, -10.078], [-7.957, 5.173, -10.061], [-4.786, 0.096, -10.021], [-9.562, 2.554, -9.304], [-3.215, 2.616, -9.224], [-6.355, 2.621, -9.218], [-0.004, 0.599, -9.192], [-3.182, 0.669, -9.125], [-6.385, 0.676, -9.117], [0.0, 3.213, -7.431], [-0.001, 5.17, -7.34], [-3.194, 3.239, -7.364], [-6.374, 3.242, -7.359], [-3.19, 5.189, -7.306], [-6.376, 5.192, -7.301], [-1.588, 2.592, -6.462], [-7.979, 2.592, -6.459], [-1.585, 0.634, -6.429], [-7.984, 0.635, -6.428], [-4.782, 0.645, -6.41], [-4.782, 2.6, -6.432], [-4.782, -0.001, -4.579], [-4.783, 3.24, -4.597], [-1.592, -0.002, -4.589], [-1.592, 3.234, -4.616], [-7.974, -0.002, -4.589], [-7.975, 3.235, -4.614], [-6.377, 2.599, -3.682], [-6.377, 0.642, -3.682], [-3.188, 2.599, -3.682], [-3.188, 0.642, -3.682], [0.0, 2.599, -3.682], [0.0, 0.642, -3.682], [-3.188, 0.002, -1.841], [-3.188, 3.239, -1.841], [0.0, 0.002, -1.841], [0.0, 3.239, -1.841], [-6.377, 0.002, -1.841], [-6.377, 3.239, -1.841], [-4.783, 2.599, -0.92], [-4.783, 0.642, -0.92], [-1.594, 2.599, -0.92], [-1.594, 0.642, -0.92], [-7.971, 2.599, -0.92], [-7.971, 0.642, -0.92], [-1.594, 0.002, 0.92], [-1.594, 3.239, 0.92], [-7.971, 0.002, 0.92], [-7.971, 3.239, 0.92], [-4.783, 0.002, 0.92], [-4.783, 3.239, 0.92], [-3.188, 2.599, 1.841], [-3.188, 0.642, 1.841], [0.0, 2.599, 1.841], [0.0, 0.642, 1.841], [-6.377, 2.599, 1.841], [-6.377, 0.642, 1.841], [0.0, 0.002, 3.682], [0.0, 3.239, 3.682], [-6.377, 0.002, 3.682], [-6.377, 3.239, 3.682], [-3.188, 0.002, 3.682], [-3.188, 3.239, 3.682], [-1.594, 2.598, 4.579], [-1.595, 0.645, 4.596], [-7.968, 2.597, 4.589], [-7.968, 0.64, 4.614], [-4.785, 2.597, 4.59], [-4.786, 0.639, 4.615], [-1.594, 5.203, 6.432], [-1.594, 3.249, 6.41], [-7.958, 3.239, 6.428], [-4.793, 3.238, 6.429], [-7.963, 5.196, 6.46], [-4.79, 5.195, 6.461], [-0.0, 2.604, 7.302], [-3.186, 2.601, 7.306], [-0.004, 0.653, 7.36], [-3.184, 0.651, 7.362], [-6.375, 2.583, 7.34], [-6.378, 0.625, 7.432], [-9.555, 3.286, 9.118], [-3.195, 3.279, 9.122], [-6.374, 3.209, 9.194], [-0.022, 5.231, 9.219], [-3.161, 5.224, 9.221], [-6.379, 5.163, 9.306], [-1.591, 2.705, 10.022], [-7.985, 2.59, 10.066], [-4.763, 2.58, 10.077], [-1.59, 0.768, 10.11], [-4.73, 0.6, 10.182], [-8.027, 0.619, 10.191], [-1.61, 1.298, 12.258], [-4.139, 0.157, 12.293], [-8.657, 0.15, 12.307], [-1.596, 3.966, 12.429], [-8.827, 2.758, 12.455], [-6.401, 3.965, 12.464], [-3.946, 2.764, 12.47], [-6.381, 1.422, 12.497], [-0.067, 1.389, 14.504], [-2.473, 0.115, 14.514], [-4.813, 1.419, 14.541], [-4.833, 4.026, 14.553], [-7.225, 0.105, 14.558], [-2.392, 2.695, 14.554], [-7.259, 2.708, 14.573], [-0.052, 4.028, 14.567], [-6.411, 1.411, 16.751], [-6.412, 4.006, 16.752], [-4.024, 0.117, 16.746], [-1.628, 1.402, 16.739], [-4.012, 2.713, 16.741], [-1.633, 4.012, 16.738], [-8.802, 0.116, 16.747], [-8.821, 2.705, 16.744], [-4.841, 1.415, 18.93], [-4.841, 4.008, 18.932], [-2.454, 0.112, 18.93], [-0.062, 1.41, 18.933], [-2.445, 2.709, 18.926], [-0.06, 4.009, 18.93], [-7.231, 0.113, 18.931], [-7.24, 2.71, 18.93], [-6.419, 1.414, 21.117], [-6.419, 4.008, 21.115], [-4.028, 0.113, 21.116], [-1.633, 1.41, 21.115], [-4.02, 2.709, 21.117], [-1.634, 4.009, 21.117], [-8.806, 0.112, 21.118], [-8.815, 2.708, 21.122], [-4.848, 1.412, 23.295], [-4.848, 4.007, 23.294], [-2.456, 0.117, 23.301], [-0.067, 1.403, 23.309], [-2.439, 2.706, 23.303], [-0.062, 4.012, 23.31], [-7.236, 0.117, 23.3], [-7.248, 2.714, 23.305]]}, "structure_relaxed_in_r2scan": {"lattice_angstrom": [[0.0, 5.194, 0.0], [-9.565, 0.0, 0.0], [4.739, 2.599, 40.007]], "species": ["Os", "Os", "Os", "Os", "Os", "Os", "Os", "Os", "Os", "Os", "Os", "Os", "Os", "Os", "Os", "Os", "N", "N", "N", "Ga", "Ga", "Ga", "Ga", "Ga", "Ga", "N", "N", "N", "N", "Ga", "N", "N", "Ga", "Ga", "Ga", "Ga", "N", "N", "N", "Ga", "Ga", "N", "Ga", "N", "Ga", "N", "Ga", "N", "Ga", "N", "Ga", "N", "Ga", "N", "Ga", "N", "Ga", "N", "Ga", "N", "Ga", "N", "Ga", "N", "Ga", "N", "Ga", "N", "Ga", "N", "Ga", "N", "Ga", "N", "Ga", "N", "Ga", "N", "Ga", "N", "Ga", "N", "Ga", "N", "Ga", "N", "Ga", "N", "Ga", "N", "N", "N", "Ga", "Ga", "Ga", "Ga", "N", "N", "Ga", "N", "N", "N", "N", "Ga", "Ga", "Ga", "Ga", "Ga", "Ga", "N", "N", "N", "Os", "Os", "Os", "Os", "Os", "Os", "Os", "Os", "Os", "Os", "Os", "Os", "Os", "Os", "Os", "Os", "Os", "Os", "Os", "Os", "Os", "Os", "Os", "Os", "Os", "Os", "Os", "Os", "Os", "Os", "Os", "Os", "Os", "Os", "Os", "Os", "Os", "Os", "Os", "Os", "Os", "Os", "Os", "Os", "Os", "Os", "Os", "Os"], "cartesian_positions_angstrom": [[-6.35, 1.413, -14.554], [-8.724, 0.104, -14.53], [-4.003, 0.108, -14.546], [-8.741, 2.694, -14.541], [-1.574, 1.402, -14.53], [-1.59, 3.998, -14.53], [-3.935, 2.705, -14.522], [-6.338, 3.985, -14.522], [-0.025, 3.992, -12.476], [-2.452, 0.144, -12.477], [-9.572, 1.358, -12.454], [-7.143, 0.146, -12.461], [-4.801, 1.36, -12.434], [-7.309, 2.739, -12.315], [-2.271, 2.734, -12.318], [-4.784, 3.908, -12.284], [-7.923, 3.216, -10.178], [-1.625, 3.208, -10.202], [-4.785, 3.356, -10.121], [-1.607, 5.196, -10.093], [-7.941, 5.199, -10.074], [-4.786, 0.115, -10.054], [-9.557, 2.576, -9.292], [-3.207, 2.632, -9.238], [-6.353, 2.634, -9.224], [0.003, 0.625, -9.183], [-3.177, 0.686, -9.124], [-6.377, 0.69, -9.106], [0.001, 3.23, -7.42], [0.001, 5.186, -7.345], [-3.189, 3.25, -7.366], [-6.372, 3.252, -7.354], [-3.188, 5.202, -7.319], [-6.372, 5.203, -7.309], [-1.588, 2.598, -6.465], [-7.975, 2.598, -6.462], [-1.583, 0.643, -6.424], [-7.981, 0.643, -6.422], [-4.778, 0.652, -6.406], [-4.779, 2.605, -6.439], [-4.782, 0.001, -4.585], [-4.782, 3.242, -4.594], [-1.592, -0.0, -4.595], [-1.591, 3.237, -4.611], [-7.974, -0.0, -4.593], [-7.974, 3.237, -4.609], [-6.377, 2.599, -3.682], [-6.377, 0.642, -3.682], [-3.188, 2.599, -3.682], [-3.188, 0.642, -3.682], [0.0, 2.599, -3.682], [0.0, 0.642, -3.682], [-3.188, 0.002, -1.841], [-3.188, 3.239, -1.841], [0.0, 0.002, -1.841], [0.0, 3.239, -1.841], [-6.377, 0.002, -1.841], [-6.377, 3.239, -1.841], [-4.783, 2.599, -0.92], [-4.783, 0.642, -0.92], [-1.594, 2.599, -0.92], [-1.594, 0.642, -0.92], [-7.971, 2.599, -0.92], [-7.971, 0.642, -0.92], [-1.594, 0.002, 0.92], [-1.594, 3.239, 0.92], [-7.971, 0.002, 0.92], [-7.971, 3.239, 0.92], [-4.783, 0.002, 0.92], [-4.783, 3.239, 0.92], [-3.188, 2.599, 1.841], [-3.188, 0.642, 1.841], [0.0, 2.599, 1.841], [0.0, 0.642, 1.841], [-6.377, 2.599, 1.841], [-6.377, 0.642, 1.841], [0.0, 0.002, 3.682], [0.0, 3.239, 3.682], [-6.377, 0.002, 3.682], [-6.377, 3.239, 3.682], [-3.188, 0.002, 3.682], [-3.188, 3.239, 3.682], [-1.595, 2.599, 4.587], [-1.595, 0.646, 4.594], [-7.969, 2.598, 4.595], [-7.968, 0.641, 4.61], [-4.785, 2.598, 4.596], [-4.786, 0.641, 4.612], [-1.598, 5.206, 6.441], [-1.599, 3.252, 6.407], [-7.962, 3.243, 6.424], [-4.795, 3.242, 6.426], [-7.968, 5.199, 6.464], [-4.79, 5.198, 6.466], [-0.006, 2.61, 7.314], [-3.189, 2.608, 7.321], [-0.006, 0.659, 7.359], [-3.189, 0.657, 7.367], [-6.379, 2.593, 7.349], [-6.379, 0.637, 7.423], [-9.566, 3.293, 9.113], [-3.2, 3.286, 9.125], [-6.382, 3.226, 9.188], [-0.026, 5.238, 9.23], [-3.172, 5.232, 9.239], [-6.387, 5.177, 9.297], [-1.593, 2.717, 10.059], [-8.002, 2.608, 10.084], [-4.77, 2.602, 10.096], [-1.598, 0.764, 10.125], [-4.752, 0.612, 10.203], [-8.021, 0.626, 10.187], [-1.621, 1.308, 12.286], [-4.136, 0.136, 12.322], [-8.663, 0.141, 12.328], [-1.607, 3.95, 12.443], [-8.829, 2.742, 12.468], [-6.4, 3.954, 12.464], [-3.956, 2.739, 12.486], [-6.386, 1.39, 12.485], [-0.072, 1.387, 14.531], [-2.474, 0.107, 14.529], [-4.82, 1.399, 14.537], [-4.835, 3.997, 14.54], [-7.234, 0.095, 14.551], [-2.408, 2.703, 14.558], [-7.251, 2.699, 14.54], [-0.06, 4.008, 14.562], [-6.426, 1.401, 16.722], [-6.425, 4.001, 16.73], [-4.034, 0.102, 16.718], [-1.642, 1.399, 16.718], [-4.034, 2.7, 16.724], [-1.656, 4.008, 16.712], [-8.813, 0.107, 16.718], [-8.832, 2.698, 16.713], [-4.831, 1.402, 18.917], [-4.828, 4.002, 18.924], [-2.444, 0.107, 18.932], [-0.047, 1.405, 18.92], [-2.431, 2.705, 18.916], [-0.049, 4.002, 18.918], [-7.217, 0.106, 18.921], [-7.225, 2.703, 18.917], [-6.41, 1.403, 21.101], [-6.412, 4.003, 21.094], [-4.023, 0.106, 21.097], [-1.628, 1.405, 21.097], [-4.015, 2.703, 21.101], [-1.627, 4.002, 21.099], [-8.797, 0.108, 21.085], [-8.809, 2.705, 21.101], [-4.812, 1.403, 23.295], [-4.813, 4.003, 23.288], [-2.426, 0.109, 23.299], [-0.031, 1.401, 23.299], [-2.407, 2.7, 23.304], [-0.018, 4.01, 23.304], [-7.205, 0.105, 23.298], [-7.206, 2.703, 23.294]]}}], "run_times": ["structure search with the learned potential PET-MAD, 3 runs (144 to 160 atoms): 462 to 761 s each on 16 vCPUs (AMD EPYC, Intel Xeon).", "r²SCAN relaxation in our DFT code, 2 runs (144 to 160 atoms): 238 to 324 s each on 16 vCPUs (AMD EPYC).", "r²SCAN single point in our DFT code (144 atoms): 1,332 s on 16 vCPUs (AMD EPYC).", "r²SCAN single point in our DFT code (160 atoms): 462 s on 16 vCPUs (AMD EPYC)."]}